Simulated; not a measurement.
{"formula": "CdCr2O4", "space_group": "Fd-3m", "property": "effective masses", "method": {"name": "r²SCAN+U without spin–orbit coupling or phonons, as the bare bands' conductivity masses, averaged over each edge's carriers at 300 K", "program": "The DFT code and BoltzTraP2 26.3.1"}, "notes": ["The distance to the next band is the least at one k-point, among the states within 0.1 eV of the edge.", "A density-of-states mass is that of one band with both spins which would hold as many carriers.", "The moments are held in their order, which a real crystal may have lost at 300 K. Another order, even of nearly the same energy, can halve or double a heavy mass.", "These masses can depend strongly on the U, and with the same U two codes differed by a quarter in one of our tests. Real carriers in such a crystal may hop as small polarons, which are left out.", "Coordinates of k are in the reciprocal axes of the conventional cell.", "The remaining notes are on the crystal's structure and ground state.", "In our tests on oxides, the gap in r²SCAN with a U missed measured ones by 0.5 eV on average, and was about as often too wide as too narrow.", "r²SCAN+U can choose the wrong magnetic order, or give one to a crystal that really has none."], "caution": "Some of these results are doubtful; see the notes after them.", "values": {"electron_mass_mₑ": 0.57, "electron_density_of_states_mass_mₑ": 0.62, "effective_density_of_conduction_states_at_300_K_per_cm3": 1.2e+19, "conduction_bottom_at": "Γ", "distance_to_the_next_conduction_band_of_its_spin_eV": 0.0, "distance_to_the_conduction_bottom_of_the_other_spin_eV": 0.01, "hole_mass_mₑ": 5.6, "hole_density_of_states_mass_mₑ": 12, "effective_density_of_valence_states_at_300_K_per_cm3": 1e+21, "valence_top_at": "near k = (1, 0.21, 0.21)", "distance_to_the_next_valence_band_of_its_spin_eV": 0.0, "distance_to_the_valence_top_of_the_other_spin_eV": 1.23}, "structure": {"origin_choice": 2, "cell": {"a": 8.625}, "sites": [["Cd", "8a", 0.125, 0.125, 0.125], ["Cr", "16d", 0.5, 0.5, 0.5], ["O", "32e", 0.2685, 0.2685, 0.2685]], "relaxed_in": "r²SCAN+U (U = 1 eV on Cr)", "starting_structure": "a measured one from the Crystallography Open Database"}, "ground_state": {"method": "r²SCAN+U", "program": "dft", "energy_above_hull_meV_per_atom": 0, "magnetic_order": "ferromagnetic"}, "notes_on_the_results": {"on_the_method": {"known_error": "We have no test on magnets or on bands as narrow as its holes', whose masses depend strongly on the functional and the U, and whose real carriers often hop as small polarons."}}, "run_times": {"this_property": ["r²SCAN+U single point with band energies, 3 runs (14 atoms, 6×6×6 k-mesh, spin-polarised): from 11 s (bands at 1 k-point) to 16 s (bands at 13 k-points) on 4 vCPUs (AMD EPYC), summing to 41 s.", "r²SCAN+U single point with band energies, 4 runs (14 atoms, 6×6×6 k-mesh, spin-polarised): from 11 s (bands at 149 k-points) to 21 s (bands at 320 k-points) on 16 vCPUs (AMD EPYC), summing to 61 s.", "BoltzTraP2, band interpolation and Boltzmann transport (14 atoms, 9 bands, 266 irreducible k-points): 19 s on 4 vCPUs (AMD EPYC).", "Together these used 20 vCPU-minutes."]}}